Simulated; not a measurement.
{"formula": "La6CO2N3", "space_group": "C2/m", "property": "relaxed structure and formation energy", "method": {"name": "r²SCAN", "program": "dft", "known_error": "On compounds other than oxides and halides in our tests, it missed measured formation enthalpies by 0.06 eV per atom and volumes by 1.6% on average. Its competing phases and elements may have used any of our builds. Put on one zero, their energies agreed within 0.13 meV per atom in nine of ten, but about one magnetic run in fifty ended in another state."}, "notes": ["A learned potential took the relaxation's first steps, and DFT finished it. No distortion of lower symmetry was looked for, except any that an order of spins or orbitals brings, so the crystal may be unstable against one.", "The hull is built from a list of measured and predicted phases of these elements, in the same method. Most of those were relaxed by a learned potential and then loosely by DFT, which in a few left the potential's cell as it was.", "The states at the Fermi level are averaged over about 0.1 eV.", "A label such as La1 counts that element's sites, in the structure's order.", "The formation energy is relative to double hcp La, graphite, O₂ molecules and N₂ molecules.", "Our list of phases has no other structure of this formula, so none was compared."], "values": {"formation_energy_eV_per_atom": -1.865, "energy_above_hull_meV_per_atom": 30, "cohesive_energy_eV_per_atom": 6.14, "band_gap_eV": 0.0, "states_at_fermi_level_per_eV_per_atom": 0.18, "unenhanced_sommerfeld_coefficient_mJ_per_K2_per_mol_of_atoms": 0.42, "density_g_per_cm3": 6.87, "volume_Å3_per_atom": 18.52, "magnetic_order": "none", "dimensions_of_bonding": 3, "is_polar": false, "nearest_neighbours_Å": {"La–N": 2.6, "La–C": 2.65, "La–O": 2.65}, "neighbours": {"La1": "3 N (2 at 2.60 and 1 at 2.63 Å), 1 C at 2.66 Å and 2 O at 2.67 Å [LaN₃CO₂ octahedron]", "La2": "3 N (1 at 2.62, 1 at 2.63 and 1 at 2.67 Å), 2 O at 2.65 and 2.67 Å and 1 C at 2.65 Å [LaN₃O₂C octahedron]", "C": "6 La (4 at 2.65 and 2 at 2.66 Å)", "O": "6 La (2 at 2.65 and 4 at 2.67 Å)", "N1": "6 La at 2.63 Å", "N2": "6 La (2 at 2.60, 2 at 2.62 and 2 at 2.67 Å)"}, "shortest_distances_of_other_pairs_Å": {"La–La": 3.69}, "lowest_mixture_of_other_formulas": [{"formula": "La3ON2", "space_group": "Immm", "share_of_atoms": 0.5, "formation_energy_eV_per_atom": -2.111, "structure_is_from": "Alexandria"}, {"formula": "La2ON", "space_group": "R-3m", "share_of_atoms": 0.333, "formation_energy_eV_per_atom": -2.375, "structure_is_from": "Alexandria"}, {"formula": "LaC", "space_group": "P-1", "share_of_atoms": 0.167, "formation_energy_eV_per_atom": -0.287, "structure_is_from": "Alexandria"}], "energy_above_that_mixture_meV_per_atom": 30}, "structure": {"cell": {"a": 6.47, "b": 11.217, "c": 6.495, "beta": 109.45}, "sites": [["La", "4i", 0.2476, 0, 0.7451], ["La", "8j", 0.2497, 0.3339, 0.7456], ["C", "2a", 0, 0, 0], ["O", "4g", 0, 0.3321, 0], ["N", "2d", 0, 0.5, 0.5], ["N", "4h", 0, 0.1629, 0.5]], "relaxed_in": "r²SCAN", "before_relaxation": {"source": "a calculated one from the Alexandria database", "space_group": "C2/m", "cell": {"a": 6.475, "b": 11.224, "c": 6.498, "beta": 109.43}, "sites": [["La", "4i", 0.2475, 0, 0.7448], ["La", "8j", 0.2491, 0.3338, 0.7454], ["C", "2a", 0, 0, 0], ["O", "4g", 0, 0.3322, 0], ["N", "2d", 0, 0.5, 0.5], ["N", "4h", 0, 0.163, 0.5]]}}, "notes_on_the_results": {"notes": ["Through its 1 C, 2 O and 3 N, each La shares edges with 12 La, and corners with 6 La (La–N/C/O–La 178 to 180°).", "No lower state came from starting with parallel or opposed spins."]}, "run_times": {"relaxation_and_ground_state": ["The learned potential PET-MAD, first guess at the structure, which DFT may not use (12 atoms): 11 s on 4 vCPUs (AMD EPYC).", "r²SCAN single point, 3 runs (12 atoms): from 18 s (160 k-points, light settings) to 21 s (180 k-points, light settings) on 4 vCPUs (AMD EPYC), summing to 60 s.", "r²SCAN single point, 8 runs: from 11 s (12 atoms, 160 k-points, spin-polarised, light settings) to 22 s (24 atoms, 90 k-points, spin-polarised, light settings) on 16 vCPUs (AMD EPYC), summing to 2.1 min.", "r²SCAN relaxation (12 atoms, 192 k-points, 5 steps): 16 s on 16 vCPUs (AMD EPYC).", "r²SCAN single point with band energies (12 atoms, 6×6×6 k-mesh, bands at 282 k-points): 21 s on 16 vCPUs (AMD EPYC).", "Together these used 48 vCPU-minutes."]}}